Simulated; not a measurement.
{"formula": "PaRuB4", "space_group": "Cmmm", "property": "electric field gradients and quadrupole couplings", "method": {"name": "r²SCAN", "program": "dft", "known_error": "In our tests on 74 crystals, 83 quadrupole couplings of various elements lay typically 10% from the measured ones, and within 25% four times in five, though small ones can be far off."}, "notes": ["The gradients are for atoms at rest. Vzz is the tensor's principal value of largest size. A coupling is the size of eQVzz/h, for the isotope's tabulated quadrupole moment Q (Stone, IAEA, INDC(NDS)-0833, 2021). A site's number counts its element's sites in the structure's order.", "Spin–orbit coupling is left out, which can move the gradients at and beside Pa. In our tests it moved some heavy elements' by next to nothing, and Bi's in Bi₂Se₃ by over half.", "The remaining notes are on the crystal's structure and ground state.", "Few compounds of Pa have been made, so a missing competing phase is likelier than usual.", "DFT can miss strong correlation in the 5f bands of protactinium, so the real states at the Fermi level may be quite different."], "caution": "Some of these results are doubtful; see the notes after them.", "values": {"sites": {"Pa": {"Vzz_1e21_V_per_m2": null}, "Ru": {"Vzz_1e21_V_per_m2": -1.46, "asymmetry": 0.59, "isotope": "101Ru", "quadrupole_coupling_size_MHz": 16.2, "highest_NQR_line_MHz": 4.6}, "B1": {"Vzz_1e21_V_per_m2": 0.12, "asymmetry": 1.0, "isotope": "11B", "quadrupole_coupling_size_MHz": 0.114, "highest_NQR_line_MHz": 0.066}, "B2": {"Vzz_1e21_V_per_m2": 1.04, "asymmetry": 0.72, "Vzz_axis": "along c", "isotope": "11B", "quadrupole_coupling_size_MHz": 1.02, "highest_NQR_line_MHz": 0.55}, "B3": {"Vzz_1e21_V_per_m2": -0.42, "asymmetry": 0.35, "Vzz_axis": "towards a neighbouring B", "isotope": "11B", "quadrupole_coupling_size_MHz": 0.413, "highest_NQR_line_MHz": 0.211}}}, "structure": {"cell": {"a": 7.339, "b": 9.412, "c": 3.597}, "sites": [["Pa", "4i", 0, 0.1999, 0], ["Ru", "4g", 0.311, 0, 0], ["B", "4h", 0.1222, 0, 0.5], ["B", "4j", 0, 0.4089, 0.5], ["B", "8q", 0.2229, 0.3417, 0.5]], "relaxed_in": "r²SCAN", "starting_structure": "a calculated one from the Alexandria database"}, "ground_state": {"method": "r²SCAN", "program": "dft", "energy_above_hull_meV_per_atom": 0, "magnetic_order": "none"}, "notes_on_the_results": {"notes": ["In 10²¹ V/m², Vzz comes out as −0.98 (asymmetry 0.69) at Pa. That isn't given as a value, since the f shell may be partly filled, and this calculation can't be relied on for which of its orbitals are filled.", "By Löwdin's projections, B1's p orbital along the axis of Vzz holds 0.84 electrons, and the two across it 0.81 each on average; B2's p orbital along the axis of Vzz holds 0.80 electrons, and the two across it 0.85 each on average; B3's p orbital along the axis of Vzz holds 0.84 electrons, and the two across it 0.82 each on average. These counts move charge from anions to cations, so they compare only between sites with like neighbours, and to about 0.03 electron. In our tests an imbalance of under 0.2 electron followed the gradient poorly.", "At Ru, a coarser mesh of k-points may change the gradient by up to a quarter, or by 0.04 × 10²¹ V/m² where it is small.", "Where the asymmetry is near 1, Vzz's sign and axis say little."]}, "run_times": {"this_property": ["r²SCAN single point with electric field gradients (12 atoms, 1,458 k-points): 32 s on 16 vCPUs (Intel Xeon).", "r²SCAN single point with electric field gradients (12 atoms, 686 k-points): 83 s on 4 vCPUs (Intel Xeon).", "r²SCAN single point (12 atoms, 686 k-points): 73 s on 4 vCPUs (Intel Xeon).", "Together these used 19 vCPU-minutes."]}}